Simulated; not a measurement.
{"formula": "Sc2GeBr2", "space_group": "R-3m", "property": "relaxed structure and formation energy", "method": {"name": "r²SCAN+rVV10", "program": "dft", "known_error": "On layered crystals in our tests, it missed measured formation enthalpies by 0.08 eV per atom and volumes by 1.9% on average. Its competing phases and elements may have used any of our builds. Put on one zero, their energies agreed within 0.13 meV per atom in nine of ten, but about one magnetic run in fifty ended in another state."}, "notes": ["A learned potential took the relaxation's first steps, and DFT finished it. No distortion of lower symmetry was looked for, except any that an order of spins or orbitals brings, so the crystal may be unstable against one.", "The hull is built from a list of measured and predicted phases of these elements, in the same method. Most of those were relaxed by a learned potential and then loosely by DFT, which in a few left the potential's cell as it was.", "In our tests the cohesive energies of 22 transition metals missed by 0.4 eV per atom on average, and a compound carries its elements' errors in proportion."], "caution": "Some of these results are doubtful; see the notes after them.", "values": {"formation_energy_eV_per_atom": -1.528, "energy_above_hull_meV_per_atom": 0, "cohesive_energy_eV_per_atom": 4.62, "band_gap_eV": 0.09, "gap_is_direct": false, "least_direct_gap_eV": 0.74, "density_g_per_cm3": 4.36, "volume_Å3_per_atom": 24.58, "magnetic_order": "none", "dimensions_of_bonding": 2, "is_polar": false, "nearest_neighbours_Å": {"Sc–Ge": 2.69, "Sc–Br": 2.79}, "neighbours": {"Sc": "3 Ge at 2.69 Å and 3 Br at 2.79 Å", "Ge": "6 Sc at 2.69 Å [octahedron]", "Br": "3 Sc at 2.79 Å"}, "shortest_distances_of_other_pairs_Å": {"Sc–Sc": 3.75, "Ge–Ge": 3.85}, "lowest_mixture_of_other_formulas": [{"formula": "Sc5Ge4", "space_group": "Pnma", "share_of_atoms": 0.386, "formation_energy_eV_per_atom": -0.949, "structure_is_from": "the Materials Project"}, {"formula": "ScBr3", "space_group": "R-3", "share_of_atoms": 0.343, "formation_energy_eV_per_atom": -1.954, "structure_is_by_analogy": true}, {"formula": "Sc7Ge2Br10", "space_group": "C2/m", "share_of_atoms": 0.271, "formation_energy_eV_per_atom": -1.664, "structure_is_by_analogy": true}], "energy_above_that_mixture_meV_per_atom": -40}, "structure": {"cell": {"a": 3.855, "c": 28.653}, "sites": [["Sc", "6c", 0, 0, 0.3861], ["Ge", "3a", 0, 0, 0], ["Br", "6c", 0, 0, 0.222]], "relaxed_in": "r²SCAN+rVV10", "before_relaxation": {"source": "a calculated one, made by putting other elements into a structure from the Materials Project or the Crystallography Open Database and relaxing it with the learned potential PET-OMat", "space_group": "R-3m", "cell": {"a": 3.882, "c": 31.172}, "sites": [["Sc", "6c", 0, 0, 0.3821], ["Ge", "3a", 0, 0, 0], ["Br", "6c", 0, 0, 0.23]]}}, "notes_on_the_results": {"notes": ["With a gap as narrow as this crystal's, r²SCAN+rVV10 can put the wrong valley lowest, as it does in Ge.", "Through its 3 Br, Sc shares corners with 6 Sc (Sc–Br–Sc 87°). That count leaves out Ge.", "The strongest bonds, judged by their lengths, form layers, and the shortest contact between those is Br–Br at 3.87 Å.", "The formation energy is relative to hcp Sc (ferromagnetic in r²SCAN+rVV10, unlike the real metal; the moments lower that metal by about 40 meV per Sc atom), diamond Ge and solid Br₂.", "Another structure of this formula, one from Alexandria in space group P-3m1, lies 1 meV per atom above the crystal, which counts as a tie, and has nearly the same volume.", "No lower state came from starting with parallel spins.", "The band gap is indirect, from Γ to the zone-boundary point k = (0.5, 0, 0.5). The least direct gap lies at the zone-boundary point k = (0.5, 0, 0.5). Here k is in the reciprocal axes of the conventional cell.", "In r²SCAN+rVV10, a gap as narrow as this crystal's is often half the real one, or less."]}, "run_times": {"relaxation_and_ground_state": ["r²SCAN+rVV10 single point, 4 runs (5 atoms): from 4 s (338 k-points, light settings) to 7 s (338 k-points, spin-polarised, light settings) on 4 vCPUs (AMD EPYC), summing to 24 s.", "r²SCAN+rVV10 relaxation, 2 runs (5 atoms): 5 s (784 k-points, 2 steps) and 10 s (432 k-points, 6 steps) on 16 vCPUs (AMD EPYC).", "r²SCAN+rVV10 single point with band energies (5 atoms, 432 k-points, bands at 208 k-points): 8 s on 16 vCPUs (AMD EPYC).", "r²SCAN+rVV10 single point with band energies (5 atoms, 432 k-points, bands at 20 k-points): 6 s on 4 vCPUs (AMD EPYC).", "Together these used 8.1 vCPU-minutes."]}}